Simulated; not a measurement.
{"material": "amorphous SiO₂/largely crystalline HfO₂ with an oxide layer of 50% Al and 50% Ta, at 10.9×10¹⁴ cations/cm²", "family": "thinner and thicker dipole layers between amorphous silica and largely crystalline hafnia", "design": {"dopant": "Ta", "codopant": "Al", "share": 50, "cations": 12}, "added_cations_1e14_per_cm2": {"Al": 5.44, "Ta": 5.44}, "method": "Learned potentials made this structure. NEP89 quenched the two films, and PET-MAD relaxed them, and then, with every mass set to 25 u, melted the middle of the stack at 5000 K, held it at 3200 K for 4.5 ps, cooled it to 1400 K in 9 ps and then to 100 K, and relaxed it. r²SCAN at 500 eV (PAW, Γ point, dipole correction) then relaxed it for up to 12 steps, towards 0.12 eV/Å. Atoms tagged 0 stayed where the potentials put them, and those tagged 2 moved as one body. The undoped stacks' and crystalline oxides' values were calculated beforehand in the DFT code, with the same PAW files. A threshold shift is the vacuum step of a blank, which is the same stack with a layer of HfO₂, less this stack's. The blank's layer has as many cations as this one. What HSE06 adds to the blank is taken from a blank with eight. No cell was tested for whether bonds still join the silica to the hafnia.", "check_against_measurements": "At this dose the method failed its check. With La, Al and Y, mean shifts from the blank were 0.37 V off, where predicting no shift gives 0.29, though the three came out in the measured order. From the stack with no layer, which wasn't the check's zero, they were 0.20 V off. The measured values were interpolated or scaled from other doses, and the other elements and quantities are unchecked at this one. Measured with Al alone, in other stacks: +40 mV for each 10¹⁴/cm² (Suarez-Segovia et al., IEEE Electron Device Letters), and +0.12 V for 0.56 nm of its oxide (Zheng et al., IEEE Transactions on Electron Devices, 2022). Measured with Ta alone, in other stacks: about +0.1 V from a cap of unknown dose (Sato et al., VLSI Symposium 2008).", "limits": "There is no silicon channel, gate metal or fixed charge, and the layer was put at the interface by hand. The potentials have no explicit long-range electrostatics. PET-MAD's energies favour large dipoles more than r²SCAN's do, so it probably exaggerates differences between layers. The slab's free faces can set its gap. The melt's height is fixed by an assumed volume for each oxide, which the added thickness mostly repeats.", "note": "This is one small glass. Its step scatters from glass to glass by 0.6 to 1.2 V, depending on the layer, so only the mean of many is a prediction. A state's shares are as the DFT code divides it among the atoms, and another division would give other shares.", "zero_of_the_shifts": "The blank only adds HfO₂ to HfO₂, which should shift nothing, yet its vacuum step lies 0.41 ± 0.05 V from that of the stack with no layer, for an unknown cause. So the zero of these shifts is unsure by about that much, and those from the blank were mostly more negative than the measured ones.", "threshold_shift_of_all_cells_V": {"mean": 0.024, "standard_error": 0.073, "cells": 128, "mean_from_the_stack_with_no_layer": 0.434}, "r2SCAN": {"vacuum_step_hafnia_less_silica_eV": -1.293, "slab_gap_eV": 3.811, "highest_filled_state_shares": {"O": 0.94, "Si": 0.0, "Hf": 0.05, "Ta": 0.0, "Al": 0.0}, "lowest_empty_state_shares": {"O": 0.35, "Si": 0.0, "Hf": 0.1, "Ta": 0.54, "Al": 0.01}, "threshold_shift_V": -0.176, "largest_force_left_eV_per_angstrom": 0.119, "dopants": {"Al": {"effective_coordination_number": 4.25, "oxygen_bond_angstrom": 1.788, "share_of_its_oxygens_on_Si": 0.36, "share_of_its_oxygens_on_Hf": 0.4}, "Ta": {"effective_coordination_number": 4.57, "oxygen_bond_angstrom": 1.913, "share_of_its_oxygens_on_Si": 0.27, "share_of_its_oxygens_on_Hf": 0.42}}, "Si_O_Si_bridges": 40, "oxygens_on_one_Si": 16, "O_O_bonds": 0}, "structure_from_the_learned_potentials": {"cell_angstrom": [10.5, 10.5, 31.0], "elements": "O O Si O O O O O O O Si O O O Si Si O O Si Si O O Si Si O O Si O Si Si O Si Si Si Si Si O Si Si O Si O Si O O O O O Si O O O O O O Si O O O O O O O Si O O Si O O O O O O Hf Hf Hf O O O Hf O O O O O Hf O O O Hf Hf Hf O O O Hf O O O O O Hf O O O O O O O Hf O O O O Hf O Hf O O Hf Hf O O O Hf O O O O O Hf O Hf Hf Hf Hf O Hf O O O Hf O Hf O Ta O Al O Al O Ta O O O Ta Al O O O Al Al O O O O O O O O O Al O O O O O Ta Ta Ta", "tags": "101000101101001011110110100000111000111111111010111100001000001000010111221122212111221111121222212112122121221211111212211122222221111211122221111111111111111111111111111111111111", "positions_angstrom": [[8.562, 8.929, 10.31], [10.096, 2.97, 6.375], [4.342, 2.513, 12.767], [10.276, 7.886, 8.498], [8.275, 9.634, 7.855], [0.673, 5.413, 7.616], [8.61, 5.365, 10.35], [6.567, 9.819, 5.71], [3.986, 6.474, 11.308], [2.136, 1.156, 16.332], [7.968, 6.648, 6.724], [5.293, 6.202, 13.818], [10.433, 0.871, 7.919], [6.603, 4.826, 8.716], [6.696, 5.719, 13.12], [10.237, 1.318, 6.364], [5.729, 5.645, 16.351], [0.036, 3.894, 11.38], [7.2, 1.915, 11.831], [3.302, 5.058, 11.69], [8.426, 7.992, 5.868], [3.609, 1.861, 11.459], [4.661, 6.377, 15.298], [3.906, 7.888, 8.274], [4.277, 4.11, 12.574], [9.047, 0.356, 5.74], [1.273, 0.52, 8.75], [5.052, 3.951, 6.894], [8.095, 9.594, 6.242], [8.754, 8.41, 8.806], [7.23, 3.035, 10.637], [4.497, 8.03, 11.277], [3.184, 2.584, 10.065], [2.573, 0.771, 6.21], [4.541, 2.48, 7.345], [5.128, 10.182, 6.375], [3.922, 8.819, 12.526], [0.55, 4.465, 12.861], [7.328, 9.447, 11.411], [6.143, 8.372, 11.302], [7.159, 4.626, 10.271], [8.61, 6.151, 16.346], [1.246, 10.495, 15.482], [2.974, 4.176, 10.337], [2.187, 9.91, 14.365], [2.347, 10.496, 7.646], [8.514, 1.926, 12.744], [4.578, 6.407, 8.125], [10.055, 4.693, 10.079], [0.65, 5.95, 9.924], [6.417, 5.287, 11.565], [5.902, 2.084, 12.801], [7.896, 7.128, 8.293], [5.435, 1.147, 7.057], [3.135, 2.264, 6.549], [9.962, 4.317, 7.337], [6.926, 0.466, 11.058], [4.354, 2.448, 8.951], [2.32, 7.533, 8.035], [6.473, 6.124, 6.367], [8.878, 5.3, 6.614], [1.109, 0.936, 5.53], [4.058, 8.502, 9.771], [0.96, 6.769, 8.51], [9.624, 3.639, 8.784], [4.681, 8.892, 7.26], [5.628, 5.337, 7.517], [1.865, 1.849, 9.477], [3.78, 10.468, 5.451], [0.371, 0.493, 12.507], [0.567, 3.116, 13.738], [0.768, 9.987, 9.935], [5.81, 5.713, 23.539], [7.065, 2.211, 25.12], [0.954, 2.264, 21.498], [6.031, 2.416, 21.391], [8.533, 5.716, 23.725], [5.811, 2.212, 23.538], [5.773, 0.463, 25.495], [3.884, 7.328, 19.863], [5.771, 7.468, 25.494], [4.671, 0.714, 21.745], [9.759, 0.845, 17.891], [2.251, 3.543, 17.454], [0.518, 3.964, 25.486], [9.649, 7.464, 24.013], [10.095, 3.541, 17.79], [10.182, 7.452, 21.815], [4.573, 4.058, 21.809], [0.93, 9.349, 21.56], [3.697, 0.681, 20.009], [7.067, 9.21, 25.12], [7.509, 7.205, 21.44], [3.285, 2.214, 23.734], [5.813, 9.209, 23.536], [9.648, 3.964, 24.012], [0.519, 0.463, 25.487], [8.047, 6.209, 18.961], [8.535, 9.213, 23.726], [1.975, 4.11, 21.475], [2.704, 7.381, 18.025], [4.397, 7.466, 24.024], [4.877, 0.592, 17.609], [8.214, 7.462, 25.543], [2.96, 3.964, 25.546], [10.276, 9.287, 19.908], [5.772, 3.966, 25.495], [2.083, 0.481, 21.484], [8.212, 3.964, 25.538], [1.81, 9.213, 25.12], [6.701, 7.821, 17.295], [0.518, 7.464, 25.487], [2.078, 8.152, 20.443], [9.963, 3.925, 21.91], [6.164, 5.78, 21.447], [2.0, 0.056, 18.779], [9.021, 0.565, 19.885], [0.561, 5.708, 23.53], [10.35, 2.119, 19.895], [1.811, 5.712, 25.119], [7.066, 5.714, 25.12], [10.34, 5.915, 19.621], [4.706, 2.496, 19.832], [7.116, 4.082, 21.349], [9.648, 0.465, 24.014], [3.283, 9.216, 23.734], [2.959, 0.464, 25.549], [3.283, 5.715, 23.733], [0.558, 2.212, 23.532], [8.214, 0.462, 25.541], [4.399, 0.465, 24.025], [9.932, 0.457, 21.832], [6.206, 9.595, 18.111], [8.837, 7.654, 20.115], [1.23, 8.752, 18.357], [4.399, 3.966, 24.023], [4.686, 9.194, 19.429], [1.047, 2.051, 18.18], [2.332, 2.374, 19.816], [0.56, 9.209, 23.532], [8.531, 2.213, 23.726], [1.812, 2.213, 25.118], [2.957, 7.464, 25.547], [0.52, 5.471, 21.46], [8.072, 2.281, 15.823], [9.489, 5.262, 17.891], [9.46, 8.206, 14.861], [9.49, 7.135, 13.422], [5.547, 6.198, 19.394], [10.082, 1.739, 13.463], [7.118, 4.466, 14.14], [8.61, 8.07, 16.457], [7.348, 1.395, 20.304], [0.871, 9.362, 16.539], [10.11, 5.548, 13.538], [6.918, 3.728, 15.866], [3.445, 3.79, 20.387], [1.973, 5.21, 12.578], [4.214, 7.906, 15.377], [7.782, 6.88, 13.17], [3.757, 9.139, 14.214], [6.577, 6.036, 17.922], [3.658, 2.125, 14.176], [0.168, 8.012, 12.334], [0.684, 5.817, 17.076], [7.844, 9.958, 16.592], [7.472, 4.358, 17.583], [8.487, 9.569, 12.537], [3.122, 5.25, 19.343], [3.314, 5.534, 15.767], [10.28, 0.767, 15.098], [8.929, 0.853, 16.345], [4.452, 7.083, 21.737], [5.322, 2.817, 16.089], [9.748, 7.96, 17.928], [4.792, 10.414, 14.992], [7.736, 9.381, 19.419], [2.446, 5.395, 17.422], [4.108, 1.327, 15.885], [10.249, 9.591, 11.559]]}, "structure_after_r2SCAN": {"cell_angstrom": [10.5, 10.5, 31.0], "elements": "O O Si O O O O O O O Si O O O Si Si O O Si Si O O Si Si O O Si O Si Si O Si Si Si Si Si O Si Si O Si O Si O O O O O Si O O O O O O Si O O O O O O O Si O O Si O O O O O O Hf Hf Hf O O O Hf O O O O O Hf O O O Hf Hf Hf O O O Hf O O O O O Hf O O O O O O O Hf O O O O Hf O Hf O O Hf Hf O O O Hf O O O O O Hf O Hf Hf Hf Hf O Hf O O O Hf O Hf O Ta O Al O Al O Ta O O O Ta Al O O O Al Al O O O O O O O O O Al O O O O O Ta Ta Ta", "tags": "101000101101001011110110100000111000111111111010111100001000001000010111221122212111221111121222212112122121221211111212211122222221111211122221111111111111111111111111111111111111", "positions_angstrom": [[8.58, 8.948, 10.3], [10.096, 2.97, 6.375], [4.385, 2.584, 12.711], [10.276, 7.886, 8.498], [8.275, 9.634, 7.855], [0.673, 5.413, 7.616], [8.642, 5.38, 10.328], [6.567, 9.819, 5.71], [3.983, 6.534, 11.285], [2.153, 1.272, 16.204], [7.968, 6.648, 6.724], [5.385, 6.352, 13.693], [10.433, 0.871, 7.919], [6.603, 4.826, 8.716], [6.767, 5.803, 13.018], [10.237, 1.318, 6.364], [5.806, 5.771, 16.22], [0.065, 3.907, 11.375], [7.22, 1.941, 11.782], [3.331, 5.1, 11.642], [8.426, 7.992, 5.868], [3.616, 1.909, 11.445], [4.758, 6.52, 15.172], [3.906, 7.888, 8.274], [4.352, 4.176, 12.498], [9.047, 0.356, 5.74], [1.273, 0.52, 8.75], [5.052, 3.951, 6.894], [8.095, 9.594, 6.242], [8.754, 8.41, 8.806], [7.238, 3.062, 10.601], [4.53, 8.077, 11.249], [3.176, 2.607, 10.046], [2.573, 0.771, 6.21], [4.541, 2.48, 7.345], [5.128, 10.182, 6.375], [3.983, 8.918, 12.476], [0.603, 4.49, 12.843], [7.36, 9.478, 11.389], [6.178, 8.4, 11.269], [7.189, 4.649, 10.237], [8.607, 6.272, 16.232], [1.298, 10.601, 15.345], [2.982, 4.206, 10.303], [2.274, 10.034, 14.251], [2.347, 10.496, 7.646], [8.549, 1.967, 12.667], [4.578, 6.407, 8.125], [10.08, 4.696, 10.068], [0.673, 5.953, 9.924], [6.435, 5.362, 11.484], [5.93, 2.113, 12.762], [7.896, 7.128, 8.293], [5.435, 1.147, 7.057], [3.135, 2.264, 6.549], [9.962, 4.317, 7.337], [6.949, 0.491, 11.022], [4.354, 2.448, 8.951], [2.32, 7.533, 8.035], [6.473, 6.124, 6.367], [8.878, 5.3, 6.614], [1.109, 0.936, 5.53], [4.077, 8.538, 9.749], [0.96, 6.769, 8.51], [9.624, 3.639, 8.784], [4.681, 8.892, 7.26], [5.628, 5.337, 7.517], [1.855, 1.859, 9.474], [3.78, 10.468, 5.451], [0.417, 0.552, 12.408], [0.623, 3.144, 13.718], [0.784, 9.971, 9.906], [5.954, 5.891, 23.321], [7.208, 2.389, 24.902], [1.102, 2.438, 21.292], [6.158, 2.595, 21.158], [8.677, 5.893, 23.508], [5.954, 2.389, 23.32], [5.916, 0.64, 25.277], [3.975, 7.461, 19.685], [5.915, 7.646, 25.277], [4.804, 0.897, 21.499], [9.848, 0.98, 17.718], [2.349, 3.678, 17.235], [0.662, 4.141, 25.269], [9.793, 7.641, 23.796], [10.183, 3.687, 17.633], [10.288, 7.617, 21.623], [4.713, 4.236, 21.588], [1.057, 9.524, 21.352], [3.845, 0.851, 19.752], [7.21, 9.388, 24.902], [7.595, 7.388, 21.276], [3.429, 2.392, 23.517], [5.957, 9.386, 23.319], [9.791, 4.141, 23.794], [0.662, 0.64, 25.27], [8.13, 6.34, 18.839], [8.678, 9.39, 23.509], [2.138, 4.256, 21.283], [2.785, 7.522, 17.831], [4.541, 7.644, 23.807], [4.873, 0.757, 17.589], [8.358, 7.639, 25.326], [3.103, 4.141, 25.329], [10.373, 9.443, 19.716], [5.915, 4.143, 25.278], [2.209, 0.641, 21.266], [8.356, 4.141, 25.321], [1.953, 9.39, 24.902], [6.76, 7.958, 17.188], [0.661, 7.641, 25.27], [2.15, 8.225, 20.281], [10.136, 4.119, 21.691], [6.287, 5.926, 21.236], [2.096, 0.165, 18.614], [9.132, 0.725, 19.707], [0.704, 5.885, 23.313], [10.473, 2.261, 19.714], [1.955, 5.889, 24.901], [7.21, 5.891, 24.902], [10.456, 6.058, 19.438], [4.84, 2.698, 19.602], [7.268, 4.242, 21.144], [9.792, 0.642, 23.796], [3.426, 9.394, 23.517], [3.102, 0.642, 25.332], [3.427, 5.893, 23.515], [0.701, 2.389, 23.315], [8.358, 0.64, 25.324], [4.542, 0.642, 23.808], [10.043, 0.615, 21.632], [6.304, 9.744, 17.979], [8.932, 7.806, 19.965], [1.316, 8.876, 18.195], [4.543, 4.143, 23.805], [4.792, 9.298, 19.258], [1.14, 2.21, 17.998], [2.46, 2.534, 19.595], [0.703, 9.386, 23.315], [8.674, 2.39, 23.508], [1.955, 2.39, 24.901], [3.101, 7.641, 25.33], [0.71, 5.655, 21.257], [8.13, 2.398, 15.71], [9.562, 5.402, 17.748], [9.525, 8.282, 14.748], [9.58, 7.161, 13.364], [5.617, 6.297, 19.224], [10.127, 1.797, 13.349], [7.163, 4.546, 14.023], [8.659, 8.198, 16.333], [7.427, 1.541, 20.031], [0.922, 9.459, 16.384], [10.178, 5.575, 13.538], [6.978, 3.845, 15.771], [3.579, 3.951, 20.161], [2.022, 5.231, 12.559], [4.366, 8.06, 15.287], [7.891, 6.929, 13.029], [3.855, 9.288, 14.151], [6.674, 6.157, 17.779], [3.681, 2.244, 14.122], [0.247, 8.034, 12.286], [0.737, 5.946, 16.869], [7.9, 10.091, 16.441], [7.536, 4.461, 17.487], [8.521, 9.625, 12.512], [3.178, 5.398, 19.134], [3.39, 5.701, 15.581], [10.324, 0.833, 14.957], [8.994, 0.971, 16.195], [4.561, 7.248, 21.545], [5.381, 2.946, 16.017], [9.818, 8.06, 17.776], [4.868, 10.566, 14.963], [7.836, 9.518, 19.258], [2.501, 5.544, 17.226], [4.14, 1.48, 15.821], [10.274, 9.608, 11.534]]}, "run_times": ["melt and quench of 2 cells with the learned potential PET-MAD, 64 runs (180 atoms): 3,320 to 6,117 s each on 4 vCPUs (AMD EPYC, Intel Xeon).", "r²SCAN relaxation, 128 runs (180 atoms): 128 to 906 s each on 16 vCPUs (AMD EPYC, Intel Xeon).", "HSE06 single point, 4 runs (180 atoms): 454 to 671 s each on 16 vCPUs (AMD EPYC)."]}